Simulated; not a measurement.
{"formula": "WO(PO4)", "space_group": "Fddd", "property": "band gap", "method": {"name": "HSE06, without phonons or spin–orbit coupling", "program": "dft", "known_error": "In our one test on a magnet of a 4d or 5d metal HSE06's gap was about 2 eV wider than the measured one, and in 44 magnetic insulators of 3d metals it missed by 0.7 eV on average."}, "notes": ["HSE06's band edges were sought on its k-mesh, at points where the ground state's bands lie at or near their edges, and where its own levels pointed to a narrower gap. So a place that symmetry doesn't fix is usually taken from those bands, and is only rough.", "Spin–orbit coupling, which is left out, may change this gap.", "An atomic sphere holds only a third to three quarters of a 4d or 5d ion's spin.", "Coordinates of k are in the reciprocal axes of the conventional cell.", "The remaining notes are on the crystal's structure and ground state.", "The gap in r²SCAN+U may be too narrow, but a U on Mo or W can also open a gap in a crystal that is really a metal.", "The magnetic orders were compared without spin–orbit coupling, which is strong on W, and can change which is lowest.", "r²SCAN+U can choose the wrong magnetic order, or give one to a crystal that really has none.", "A U can give moments to a compound with one d electron that really has none, as it does the metal SrVO₃, and VO₂, whose ions really pair."], "caution": "Some of these results are doubtful; see the notes after them.", "structure": {"origin_choice": 2, "cell": {"a": 7.141, "b": 12.018, "c": 16.408}, "sites": [["W", "16c", 0, 0, 0], ["P", "16g", 0.125, 0.125, 0.4112], ["O", "16g", 0.125, 0.125, 0.0419], ["O", "32h", 0.0469, 0.3574, 0.0348], ["O", "32h", 0.1084, 0.022, 0.3549]], "relaxed_in": "r²SCAN+U (U = 3 eV on W)", "starting_structure": "a calculated one from the Alexandria database"}, "values": {"band_gap_eV": 0.83, "gap_type": "indirect", "valence_top_at": "near k = (0.11, 0.33, 1)", "conduction_bottom_at": "Γ", "least_direct_gap_eV": 0.91, "least_direct_gap_at": "zone-boundary point k = (0, 0, 1)", "band_gap_with_spin_orbit_eV": null, "sizes_of_the_largest_moments_within_atomic_spheres_μB": {"W": 0.42}}, "ground_state": {"method": "r²SCAN+U", "program": "dft", "energy_above_hull_meV_per_atom": 77, "band_gap_eV": 0.98, "band_gap_with_spin_orbit_eV": 1.0, "magnetic_order": "antiferromagnetic"}, "notes_on_the_results": {"notes": ["HSE06 can hold up moments and open a false gap in a compound of a 4d or 5d metal that is really a metal, as many ruthenates and molybdates are.", "HSE06 with spin–orbit coupling isn't set up here for magnets. The change that the coupling makes in r²SCAN+U would leave a gap of 0.85 eV, but what it does to this partly filled shell there needn't hold in HSE06.", "The remaining notes are on the crystal's structure and ground state.", "The crystal lies 77 meV per atom above another structure of this formula, one from the Materials Project in space group P2_12_12_1.", "A U works against bonds between atoms of Mo or W, and favours moments in their place: in our tests with r²SCAN, it removed the pairs of MoO₂'s measured structure, and took the real La₂Mo₂O₇ from 9 to 67 meV per atom above the hull. Here such atoms have moments and lie near enough to bond, so those moments, the structure and any gap may be false, and the crystal may seem more stable than it is."]}, "run_times": {"this_property": ["HSE06 single point with band energies, 2 runs (28 atoms, 3×3×3 k-mesh, spin-polarised): 78 s (bands at 5 k-points) and 81 s (bands at 6 k-points) on 16 vCPUs (Intel Xeon).", "PBEsol+U single point, 2 runs (28 atoms, 12 k-points, spin-polarised): 17 to 18 s each on 4 vCPUs (Intel Xeon).", "PBEsol+U search for the lowest filling of the orbitals (28 atoms, 12 k-points, spin-polarised, light settings): 2.0 min on 4 vCPUs (Intel Xeon).", "Together these used 53 vCPU-minutes."]}}